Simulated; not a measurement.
{"formula": "Cs2TlAgBr6", "space_group": "Fm-3m", "property": "relaxed structure and ground state", "method": {"name": "PBE+D3", "program": "dft", "in_general": "The crystal is relaxed with density functional theory in a plane-wave PAW code, using PBE+D3, with spin. That is PBE, a GGA functional, with the D3(BJ) correction for dispersion forces. DFT starts from a learned potential's guess (PET-MAD or PET-OMat) where that lies near the starting structure, and from the starting structure too where the guess goes far. A few collinear magnetic orders are tried wherever a moment survives, and the relaxation keeps the starting symmetry unless such an order lowers it. All this is at 0 K, for perfectly ordered crystals, without zero-point energy, spin–orbit coupling or a Hubbard U."}, "structure": {"cell": {"a": 11.135}, "sites": [["Cs", "8c", 0.25, 0.25, 0.25], ["Tl", "4a", 0, 0, 0], ["Ag", "4b", 0.5, 0.5, 0.5], ["Br", "24e", 0.2533, 0, 0]], "relaxed_in": "PBE+D3", "starting_structure": "a calculated one from the Materials Project", "before_relaxation": {"space_group": "Fm-3m", "cell": {"a": 11.148}, "sites": [["Cs", "8c", 0.25, 0.25, 0.25], ["Tl", "4a", 0, 0, 0], ["Ag", "4b", 0.5, 0.5, 0.5], ["Br", "24e", 0.2515, 0, 0]]}}, "values": {"volume_Å3_per_atom": 34.52, "density_g_per_cm3": 5.09, "formation_energy_eV_per_atom": -1.049, "band_gap_eV": 0.0, "magnetic_order": "none"}, "notes_on_the_results": {"notes": ["Relaxed Cs₂TlAgBr₆: space group Fm-3m, 10 atoms in the primitive cell, 34.52 Å³ per atom, 5.09 g/cm³", "Neighbours: Cs has 12 Br at 3.94 Å [CsBr₁₂ cuboctahedron]. Tl has 6 Br at 2.82 Å [TlBr₆ octahedron]. Ag has 6 Br at 2.75 Å [AgBr₆ octahedron]. Br has 1 Ag at 2.75 Å, 1 Tl at 2.82 Å (Ag–Br–Tl 180°) and 4 Cs at 3.94 Å.", "Formation energy: −1.049 eV per atom, from bcc Cs (space group Im-3m), hcp Tl (space group P6_3/mmc), fcc Ag (space group Fm-3m) and solid Br₂ (space group Cmce).", "Magnetism: no moments. No lower state came from starting with parallel spins.", "Band gap (PBE+D3): none, as the valence and conduction bands overlap, by at least 0.27 eV. The density of states at the Fermi level, averaged over about 0.1 eV, is 0.22 per eV per atom."]}, "run_times": {"this_calculation": ["PBE+D3 single point, 5 runs (10 atoms): from 4 s (3×3×3 k-mesh, spin-polarised) to 6 s (7×7×7 k-mesh) on 4 vCPUs (AMD EPYC), summing to 24 s.", "PBE+D3 relaxation (10 atoms, 5×5×5 k-mesh, 4 steps): 7 s on 4 vCPUs (AMD EPYC).", "PBE+D3 single point with band energies, 4 runs (10 atoms, 5×5×5 k-mesh): from 4 s (bands at 7 k-points) to 12 s (bands at 97 k-points) on 4 vCPUs (AMD EPYC), summing to 29 s.", "s-dftd3, D3 dispersion energies at several volumes (10 atoms): 1 s on 4 vCPUs (AMD EPYC).", "Together these used 4.1 vCPU-minutes."]}}